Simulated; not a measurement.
{"formula": "EuRe2O8", "space_group": "P-3m1", "property": "band gap", "method": {"name": "HSE06, without phonons or spin–orbit coupling", "program": "our DFT code", "known_error": "In our tests on three rock-salt chalcogenides of divalent europium, HSE06's gap was 1 to 1.5 eV narrower than the measured one, and we have no test on its other compounds."}, "notes": ["The least direct gap is taken within one spin.", "With divalent europium this gap depends on the code: VASP's is usually about 0.3 eV narrower than our DFT code's.", "HSE06 with spin–orbit coupling isn't set up here for magnets.", "Spin–orbit coupling, which is left out, may change this gap.", "The remaining notes are on the crystal's structure and ground state.", "r²SCAN can make the volume of a compound of divalent Eu 5% too small.", "r²SCAN puts europium's filled 4f states too high, so the real gap may be much wider than r²SCAN's.", "r²SCAN+rVV10 can choose the wrong magnetic order, or give one to a crystal that really has none."], "caution": "The crystal's structure or ground state is in some doubt; see the notes after the results.", "structure": {"cell": {"a": 6.465, "c": 4.835}, "sites": [["Eu", "1a", 0, 0, 0], ["Re", "2d", "1/3", "2/3", 0.3632], ["O", "2d", "1/3", "2/3", 0.7175], ["O", "6i", 0.1852, 0.8148, 0.2552]], "relaxed_in": "r²SCAN+rVV10", "starting_structure": "a calculated one from the Alexandria database"}, "values": {"band_gap_eV": 1.05, "gap_type": "indirect", "valence_top_at": "M", "conduction_bottom_at": "A", "least_direct_gap_eV": 1.08, "least_direct_gap_at": "A", "band_gap_with_spin_orbit_eV": null}, "ground_state": {"method": "r²SCAN+rVV10", "program": "our DFT code", "energy_above_hull_meV_per_atom": 2, "band_gap_eV": 0.08, "band_gap_with_spin_orbit_eV": 0.0, "magnetic_order": "ferromagnetic", "kind_of_order_is_decided_in_this_method": false}, "notes_on_the_results": {"notes": ["Both edges belong to the majority spin.", "The remaining notes are on the crystal's structure and ground state.", "The crystal's relaxation moved far from the starting structure.", "The magnetic order is undecided, since the lowest states are too close to rank with confidence."]}, "run_times": {"this_property": ["Our DFT code, HSE06 single point with band energies (11 atoms, 60 k-points, bands at 3 k-points, spin-polarised): 47 s on 16 vCPUs (Intel Xeon)."]}}